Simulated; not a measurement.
{"formula": "Ta4Sb", "space_group": "I4/m", "property": "orbital make-up of the electronic states", "method": {"name": "r²SCAN, with Löwdin's projections of the states", "program": "our DFT code", "known_error": "In our tests on 61 crystals, our DFT code and VASP agreed within 0.05 eV on a centre and 1 point on a share nine times in ten, but another choice of orbitals often changes a share by 10 to 60% of itself, and typically moves a centre by 0.1 eV, or by 0.3 for an early metal's d and 0.7 for a metal's p."}, "notes": ["Our DFT code projects the states on free atoms' orbitals, made orthogonal by Löwdin's method, and our own script averages over energy, so counts and shares are approximate.", "A shell's centre is the mean energy of the middle 80% of its filled states, over all its element's atoms, and its marks are the means around their 10% and 90% points. Its count includes its share of the bonds, so a formally empty shell has one too.", "Energies are from the Fermi level, and states are counted down to −17 eV. A shell may have gaps between its marks, so its centre is a mean and needn't be a level. Weight in a distant band can pull a mark far out, and the centre too.", "Densities of states are of both spins, and are converged to about 5%, except beside narrow peaks and in dips. Those at the Fermi level are averaged over about 0.1 eV, so beside a steep edge they take in its tail.", "The rest of the states lies in shells that aren't named, such as most elements' outer s, or in no orbital, as between the atoms. Most metals' empty p shells aren't projected on, so their neighbours' counts and shares take in part of that weight.", "These states are calculated without spin–orbit coupling, which would split Sb 5p and Ta 5d."], "values": {"filled_shells": {"Ta 5d": {"electrons_per_atom": 4.1, "centre_eV": -2.1, "lower_mark_eV": -4.8, "upper_mark_eV": -0.5}, "Sb 5s": {"electrons_per_atom": 1.4, "centre_eV": -10.83, "lower_mark_eV": -11.9, "upper_mark_eV": -6.1}, "Sb 5p": {"electrons_per_atom": 3.4, "centre_eV": -4.51, "lower_mark_eV": -6.6, "upper_mark_eV": -1.6}}, "states_at_the_fermi_level_per_eV_per_atom": 0.64, "mean_states_per_eV_per_atom_in_ranges_from_the_fermi_level": {"−1.5 to 0 eV": 1.01, "−0.3 to 0 eV": 0.89, "0 to 0.3 eV": 0.68, "0 to 1.5 eV": 0.57}, "shares_at_the_fermi_level_percent": {"Ta 5d": 90, "Sb 5p": 2, "Sb 5s": 1, "the rest": 7}, "states_at_the_fermi_level_per_eV_per_atom_of_its_element": {"Ta 5d": 0.72, "Sb 5s": 0.03, "Sb 5p": 0.058}}, "structure": {"cell": {"a": 7.298, "c": 3.488}, "sites": [["Ta", "8h", 0.1915, 0.3968, 0], ["Sb", "2a", 0, 0, 0]], "relaxed_in": "r²SCAN", "starting_structure": "a calculated one from the Alexandria database"}, "ground_state": {"method": "r²SCAN", "program": "our DFT code", "energy_above_hull_meV_per_atom": 108, "magnetic_order": "none"}, "notes_on_the_results": {"notes": ["Within 1.5 eV of the Fermi level the density of states, per eV and atom and averaged over about 0.1 eV, is highest (1.65) at −1.00 eV. It stays above half of that from −1.53 to −0.73 eV, which reaches beyond those 1.5 eV. Within 1.5 eV of the Fermi level it is lowest (0.27) at +1.00 eV."]}, "run_times": {"this_property": ["Our DFT code, r²SCAN single point with density of states (5 atoms, 11×11×11 k-mesh, 21×21×21 k-mesh for the density of states): 19 s on 16 vCPUs (AMD EPYC)."]}}